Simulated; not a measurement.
{"formula": "YCr2Si2C", "space_group": "P4/mmm", "property": "magnetic ordering temperature, exchange couplings and magnons", "method": {"name": "r²SCAN linear response, with a classical Monte Carlo", "program": "The DFT code and UppASD 6.0.2"}, "notes": ["The spins are turned slightly, with all the electrons free to relax, and the energy is mapped on E = −Σ J e·e over pairs of unit vectors, so a positive J favours parallel spins.", "The Curie–Weiss temperature is much rougher than an ordering temperature, and can have the wrong sign where couplings compete.", "A coupling's neighbours are the number of such pairs that an atom of its first site has, on average.", "The remaining notes are on the crystal's structure and ground state.", "r²SCAN puts the magnetic metals Cr, Fe and Co too low in energy beside many of their compounds, so one that has been made can seem unstable, most of all where that element is among its competing phases.", "r²SCAN can give a metal moments that are too large, or that the real one lacks, and can choose the wrong order."], "caution": "Some of these results are doubtful; see the notes after them.", "values": {"neel_temperature_K": 357, "mean_field_temperature_K": 451, "curie_weiss_temperature_K": 293, "model_keeps_the_order": true, "magnon_bandwidth_meV": 280, "fastest_magnon_speed_km_per_s": 34, "slowest_magnon_speed_km_per_s": 23, "mean_spins_with_what_they_induce_μB": {"Cr": 1.48}, "chief_couplings": [{"pair": "Cr–Cr", "distance_Å": 2.79, "neighbours": 4, "spins": "parallel", "J_meV": 3.1}, {"pair": "Cr–Cr", "distance_Å": 3.95, "neighbours": 2, "spins": "parallel", "J_meV": 20.3}, {"pair": "Cr–Cr", "distance_Å": 3.95, "neighbours": 2, "spins": "parallel", "J_meV": 0.9}, {"pair": "Cr–Cr", "distance_Å": 5.34, "neighbours": 2, "spins": "opposed", "J_meV": 2.9}, {"pair": "Cr–Cr", "distance_Å": 5.58, "neighbours": 4, "spins": "parallel", "J_meV": 12.9}, {"pair": "Cr–Cr", "distance_Å": 6.64, "neighbours": 4, "spins": "opposed", "J_meV": -5.6}, {"pair": "Cr–Cr", "distance_Å": 6.64, "neighbours": 4, "spins": "opposed", "J_meV": 2.5}, {"pair": "Cr–Cr", "distance_Å": 7.9, "neighbours": 2, "spins": "parallel", "J_meV": -3.2}, {"pair": "Cr–Cr", "distance_Å": 7.9, "neighbours": 2, "spins": "parallel", "J_meV": -0.7}, {"pair": "Cr–Cr", "distance_Å": 8.22, "neighbours": 16, "spins": "opposed", "J_meV": -1.3}]}, "structure": {"cell": {"a": 3.949, "c": 5.343}, "sites": [["Y", "1a", 0, 0, 0], ["Cr", "2e", 0, 0.5, 0.5], ["Si", "2h", 0.5, 0.5, 0.2229], ["C", "1b", 0, 0, 0.5]], "relaxed_in": "r²SCAN", "starting_structure": "a calculated one from the Materials Project"}, "ground_state": {"method": "r²SCAN", "program": "dft", "energy_above_hull_meV_per_atom": 21, "magnetic_order": "antiferromagnetic"}, "notes_on_the_results": {"notes": ["In this calculation it is a metal. The moment on C (0.17 μB) counts as induced, and not as a spin. Induced moments are by Hirshfeld's partitioning.", "All of one atom's couplings add up to: Cr +117 meV. In such a sum each counts as positive where it favours this order. The model fades them out between 12 and 24 Å, and each sum is of the faded ones, though the chief couplings are given whole. In the model, parallel spins lie 20 meV per spin above this order, with the structure held.", "In the model this order is stable against every small turn, so no spiral, canting or other order lies lower.", "Couplings that oppose this order cancel 35% of those that favour it. The Monte Carlo's figure is sensitive to errors in that share.", "The magnons are from linear spin-wave theory without anisotropy. The higher magnons would be broadened by the electrons' spin flips.", "The response is on a k-mesh of 845 points, with a smearing of 0.1 eV.", "A metal's distant couplings converge slowly. In our test on 142 metals of up to 16 atoms, by the force theorem, a k-mesh 1.5 times as fine, with the couplings faded out by 36 Å, changed the mean-field temperature by a median 1%. It changed those stiffnesses and magnon speeds that we would give as values by a median 3%, and one in ten by over 14%, and it reversed the order's stability against small turns in 9 of the metals."]}, "run_times": {"this_property": ["r²SCAN single point (12 atoms, 100 k-points, spin-polarised, light settings): 12 s on 4 vCPUs (AMD EPYC).", "r²SCAN single point with exchange couplings (12 atoms, 845 k-points, spin-polarised): 11 min on 16 vCPUs (Intel Xeon).", "UppASD, classical Heisenberg Monte Carlo temperature scan with the model's ground state and spin waves (4 spins and 2,784 couplings per cell, supercells of some thousands of spins): 6.6 min on 4 vCPUs (AMD EPYC).", "Together these used 3.3 vCPU-hours."]}}